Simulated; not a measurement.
{"formula": "KFe(CO)3(CN)3", "space_group": "R-3", "property": "Bader charges", "method": {"name": "r²SCAN+rVV10, with Bader's analysis of the density", "program": "our DFT code", "known_error": "In our tests on over 100 crystals, our DFT code's and VASP's mean charges of an element differed by 0.01 e in the median, and by about 0.3 e at most, in perchlorates, where our DFT code's match a calculation with all the electrons."}, "notes": ["Sites are numbered by element in the order of the structure's list, and are given only where an element's atoms differ by 0.05 e or more.", "A Bader charge is not an oxidation state: in a salt it's usually smaller, and in an alloy it also counts how the atoms share the space.", "Our own script averages the atoms' charges, and gives any maximum of the density on a bond between two like atoms of a non-metal or metalloid to those atoms.", "The remaining notes are on the crystal's structure and ground state.", "The gap in r²SCAN+rVV10 is typically 20 to 30% too narrow, by our tests."], "values": {"mean_charges_e": {"K": 0.88, "Fe": 1.04, "C": 0.98, "O": -1.18, "N": -1.42}, "charges_of_unlike_sites_e": {"C1": 0.86, "C2": 1.1}, "mean_basin_volumes_Å3": {"K": 20.4, "Fe": 7.9, "C": 10.3, "O": 20.5, "N": 24.0}}, "structure": {"cell": {"a": 6.718, "c": 36.778}, "sites": [["K", "6c", 0, 0, 0.1674], ["Fe", "6c", 0, 0, 0.4011], ["C", "18f", 0.0044, 0.2278, 0.5671], ["C", "18f", 0.0118, 0.2384, 0.3768], ["O", "18f", 0.0229, 0.3957, 0.3633], ["N", "18f", 0.0043, 0.3647, 0.5479]], "relaxed_in": "r²SCAN+rVV10", "starting_structure": "a measured one from the Crystallography Open Database"}, "ground_state": {"method": "r²SCAN+rVV10", "program": "our DFT code", "energy_above_hull_meV_per_atom": 385, "magnetic_order": "none"}, "notes_on_the_results": {"notes": ["The basins leave out 7% of the cell, where the density is under 0.001 electrons per bohr³.", "The remaining notes are on the crystal's structure and ground state.", "Its volume ends 7% smaller than in the measured structure from which it began. The calculation leaves out thermal and zero-point expansion."]}, "run_times": {"this_property": ["Our DFT code, r²SCAN+rVV10 single point with Bader charges (28 atoms, 98 k-points): 32 s on 16 vCPUs (Intel Xeon)."]}}